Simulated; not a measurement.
{"property": "XPS core-level shifts at a defect", "host": "fluorite CaF₂", "formula": "CaF2", "space_group": "Fm-3m", "defect": "a vacancy of F", "symbol": "v_F(-1)", "charge": -1, "series": ["Core-level shifts of the host's atoms around native defects in fluorite CaF₂"], "method": "Every value is calculated by DFT, and not measured, in the plane-wave PAW program VASP 6.6.1. The cell has 120 sites, on a lattice from r²SCAN in our DFT code, with one mean-value k-point, a cutoff of 410 eV and the PAW files Ca_sv and F. The start is the lowest state of this charge in an earlier search of many sites, shapes and spins, in r²SCAN and HSE06. Its relaxation is in the meta-GGA r²SCAN, as a closed shell. That state's bonds, charges and core levels are used to choose at most three atoms, within 5.5 Å of the defect. On that structure, r²SCAN, the screened hybrid HSE06 and the GGA PBEsol give each one's binding energy as the difference of two total energies (ΔSCF), without and with a whole core hole. Its electron leaves the cell, the valence electrons relax, and the atoms and the other core electrons are held. The hole has no spin, and there is no spin–orbit coupling. Such an energy holds a constant of the PAW file, so only its shift is given, from a reference in the same supercell. Our own code aligns each cell with the perfect one by its far atoms' core levels, and takes out the potential of a charged defect's images, as Kumagai and Oba's point charges (Phys. Rev. B 89, 195205) in the crystal's calculated static permittivity. Bader charges are from critic2, with the smooth valence density summed in the whole density's basins, so they can differ from all-electron ones. The warm-ups start from neutral atoms' density, which in a charged cell draws a harmless warning from VASP's mixer (BRMIX).", "definitions": "A positive shift is to a higher binding energy. It's that between two peaks of one sample, with one Fermi level, in the limit of few defects. A defect that moves the Fermi level also moves all the peaks together, which isn't counted. A charged defect's own potential is counted, with no screening by free carriers or by a nearby defect of the other sign. The initial-state part is from the Kohn–Sham core level in the ground state, and the screening part is the rest, which is negative where the electrons screen the hole better than at the reference. The final state is the one that an SCF with a closed shell reached, and there are no satellites, widths or intensities. Few atoms lie beside a dilute defect, so a shift doesn't show that its peak could be seen. A small v is a vacancy.", "lab_check": "This method missed its lab check, whose mark was a mean miss of 25%. On 36 shifts of a host's atom with one or two known bonds changed, r²SCAN's mean miss was 0.63 eV, or 56% of the measured shifts' mean size (59% in HSE06 and 52% in PBEsol). Of the 34 that were measured at 0.3 eV or more, it gave 33 the right sign and 1 almost no shift, but it gave the smaller shift of Si–H in silicon the wrong sign. All are lines of O, C, Si, Ge or As, so no metal's line was checked, and none was measured at a lone defect in a bulk crystal. They are of the same bond at a surface, at an interface or in a film, where its strain, screening and charge differ. Our shift was too large in 13 of the 14 where our defect was charged (mostly O–H), and too small in 15 of the 22 where it was neutral. On 6 shifts between two forms of a guest, mostly in heavily doped or implanted samples, r²SCAN's mean miss was 2.55 eV (89%), with every sign right. Most of that miss is from two shifts in SiO₂ between forms of opposite charge, which it made about 2.5 times too large.", "known_error": "In our tests in r²SCAN, a cell about twice as large moved 35 shifts at 16 charged defects by a mean 0.02 eV (1.5% of their mean size) and at most 0.08, and 12 shifts at 6 neutral ones by a mean 0.04 eV (6%) and at most 0.15, at a deep defect in silicon. A cutoff of 600 eV with harder PAW files for the light elements moved 20 shifts by a mean 0.01 eV (0.7%). Like atoms' core levels in the perfect cells differ by up to 0.04 eV, and mostly by under 0.01, so a shift of under 0.1 eV means little. Searching 61 defects again, with three times the random moves, found a lower state at 7 of their 183 stable charges (4%).", "notes": ["In r²SCAN 0.76 electrons lie in Bader basins with no nucleus, in the vacancy or in bonds, and no atom's charge counts them."], "lines": [{"line": "Ca 2p", "atom": "Ca1", "which": "the Ca whose bonds the defect changes most, or one of several such, which is on or near a site of its own, 2.3 Å from the nearest part of the defect", "neighbours_in_r²SCAN": "7 F at 2.39 to 2.46 Å", "Bader_charge_in_r²SCAN_e": 1.54, "against": "the line of Ca in the perfect crystal", "no_value": {"r²SCAN": "With the core hole, the far atoms feel about half of the usual charge or less, by a rough test of ours. So unless a filled defect level is only polarised, the valence band may have given the defect much of an electron, leaving a hole spread over the cell, whose energy this cell can't give."}}, {"line": "F 1s", "atom": "F10", "which": "of the F at and around the defect, the one with the largest initial-state shift, which is on or near a site of its own, 2.8 Å from the nearest part of the defect", "neighbours_in_r²SCAN": "4 Ca at 2.30 to 2.39 Å", "Bader_charge_in_r²SCAN_e": -0.87, "against": "the line of F in the perfect crystal", "note": "With the hole the far atoms feel only part of the charge that they do of a hole in the perfect crystal (75% in PBEsol). So some charge may have fallen towards that hole, or another final state may lie close by, and this shift is less sure.", "shift_eV": {"r²SCAN": -1.01, "HSE06": -1.06, "PBEsol": -0.94}, "agreement_between_methods": "The three methods agree on the sign. They span 0.12 eV, or 12% of their mean size.", "parts_in_r²SCAN_eV": {"initial_state": -0.65, "screening": -0.36}, "alignment_and_images_included_in_r²SCAN_eV": -0.49, "reference_sites_in_r²SCAN": [{"neighbours": "4 Ca at 2.35 Å", "Bader_charge_e": -0.85}]}], "structure_in_r²SCAN": {"shape": "A 4-fold site of F is empty.", "largest_force_eV_per_Å": 0.02, "nearest_and_most_shifted_atoms": {"columns": "atom, x, y and z (Å from the defect's middle), Bader charge (e), and initial-state shift (eV; Ca 2p and F 1s) from its own site in the perfect crystal, or for one of the defect's own atoms from its reference", "rows": ["Ca1 1.313 1.312 1.312 +1.54 -0.88", "Ca2 -1.314 -1.312 1.315 +1.54 -0.88", "Ca3 -1.315 1.315 -1.313 +1.54 -0.87", "Ca4 1.316 -1.313 -1.315 +1.54 -0.88", "F5 0.000 -2.816 0.002 -0.87 -0.64", "F6 0.001 0.001 -2.816 -0.87 -0.64", "F7 -0.001 0.000 2.818 -0.87 -0.64", "F8 -0.002 2.818 0.001 -0.87 -0.64", "F9 2.819 -0.004 -0.005 -0.87 -0.65", "F10 -2.819 0.004 0.003 -0.87 -0.65", "F11 2.729 2.718 -0.007 -0.85 -0.51", "F12 2.729 -0.006 2.719 -0.85 -0.51", "F13 -2.729 -2.720 -0.004 -0.85 -0.51", "F14 -2.729 -0.005 -2.720 -0.85 -0.51", "F15 -0.006 2.725 2.726 -0.85 -0.51", "F16 -0.003 -2.727 -2.726 -0.85 -0.50"]}, "primitive_cell_Å": ["2.7193 -2.7193 0.0000", "-2.7193 0.0000 -2.7193", "2.7193 2.7193 0.0000"], "supercell_matrix": [[-4, -3, -1], [-2, 2, 1], [-2, -3, -4]], "nearest_image_Å": 12.8}, "run_times": ["r²SCAN relaxation in VASP, with core levels and a triplet's single point (119 atoms): 544 s on 16 vCPUs (AMD EPYC).", "r²SCAN relaxation of the perfect cell in VASP, with core levels (120 atoms): 213 s on 16 vCPUs (AMD EPYC).", "r²SCAN single point in VASP, and its Bader charges in critic2, 2 runs (119 to 120 atoms): 225 to 239 s each on 16 vCPUs (Intel Xeon).", "r²SCAN single points without a core hole and with each, in VASP, from a semilocal warm-up, 3 runs (119 to 120 atoms): 444 to 821 s each on 16 vCPUs (AMD EPYC, Intel Xeon).", "HSE06 single point without a core hole, in VASP, from a semilocal warm-up, 2 runs (119 to 120 atoms): 981 to 1,063 s each on 16 vCPUs (AMD EPYC).", "HSE06 single point with a core hole, in VASP, from a semilocal warm-up, 2 runs (119 to 120 atoms): 835 to 876 s each on 16 vCPUs (AMD EPYC).", "PBEsol single points without a core hole and with each, in VASP, from a semilocal warm-up, 2 runs (119 to 120 atoms): 162 to 394 s each on 16 vCPUs (AMD EPYC, Intel Xeon).", "PBEsol single point without a core hole, in VASP, from a semilocal warm-up (120 atoms): 163 s on 16 vCPUs (AMD EPYC)."]}